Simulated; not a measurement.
{"series": "Mo(PF3)5*, on the clean faces of conductors", "what_changes": "the face", "about": "These values are gathered from the members' own records, and the series may have further members that aren't given here. A pair of members is compared in the methods that have both. The methods disagree on it if two put it in opposite orders, each by more than any stated margin, and it's otherwise too close to tell if one is within that margin. Signs are counted likewise. A percentage is null where the mean size is within the margin. Agreement between methods doesn't show that they're right.", "quantities": [{"quantity": "the energy of Mo(solid) + 15 HF(g) + 5 PH3(g) → Mo(PF3)5* + 15 H2(g), in eV", "methods_and_checks": ["Plane-wave PAW DFT. rev-vdW-DF2 made the structures and vibrations, from starts that learned potentials proposed, and r²SCAN+rVV10, optB88-vdW and RPBE are single points on those structures. optB88-vdW is close kin to rev-vdW-DF2, so their agreement shows little, and RPBE has no dispersion, so it binds large fragments too weakly. A star marks what is adsorbed. Each fragment is alone in its cell on a clean face, where a film that grows is crowded and rough. Energies are electronic, with no zero-point energy unless they say so. Against 9 binding energies of H, O and small molecules on Ru, Rh and Ir, derived from measurements, the mean absolute error was 0.33 eV (29% of the mean size) in rev-vdW-DF2, 0.49 (43%) in r²SCAN+rVV10, 0.33 (29%) in optB88-vdW and 0.29 (25%) in RPBE. In rev-vdW-DF2, all of them were too strong. RPBE's error is mostly that of NH₃ and two alkanes, which it binds too weakly or not at all. In rev-vdW-DF2, 7 differences between them of over 0.2 eV (0.61 on average) were 25% off, and 100% had the right sign. So rev-vdW-DF2 missed our pass mark (0.2 eV and 25%, with differences under 50% off and 85% right in sign). Trends between faces are barely tested. No measured case had a halogen, a precursor or a large ligand, or was on Mo or a compound. In all 26 whole reactions that were checked against tabulated enthalpies (of metal halides, carbonyls and RuO₄), all four methods put the way from the gaseous precursor to the film too far uphill, by a mean 1.6 to 1.9 eV a molecule (47% to 57% of the mean size). Their spread doesn't show this error, and how it's shared among the steps is unknown."], "members": [{"member": "Mo₃Si(110)", "note": "It has a ligand that touches its Mo only by another atom than the usual P, which is 3.55 Å away.", "rev-vdW-DF2": -10.14, "r²SCAN+rVV10": -11.5, "optB88-vdW": -11.11, "RPBE": -5.24}, {"member": "Mo₅Si₃(110)", "rev-vdW-DF2": -10.16, "r²SCAN+rVV10": -11.51, "optB88-vdW": -11.11, "RPBE": -5.58}, {"member": "hexagonal MoSi₂(10-11)", "rev-vdW-DF2": -10.15, "r²SCAN+rVV10": -11.4, "optB88-vdW": -11.12, "RPBE": -5.65}, {"member": "tetragonal MoSi₂(110)", "rev-vdW-DF2": -10.41, "r²SCAN+rVV10": -11.7, "optB88-vdW": -11.41, "RPBE": -5.49}, {"member": "tetragonal MoSi₂(112)", "rev-vdW-DF2": -10.4, "r²SCAN+rVV10": -11.53, "optB88-vdW": -11.45, "RPBE": -5.99}, {"member": "β-Mo₂N(001)", "note": "In DFT 1 of its 4 starts didn't stay whole, and the lowest of those became Mo(PF2)(PF3)4* + F*, so this minimum may be a high and short-lived one, whose energy is no guide to how strongly the face binds it.", "rev-vdW-DF2": -11.56, "r²SCAN+rVV10": -13.34, "optB88-vdW": -12.6, "RPBE": -6.36}], "agreement": {"margin": 0.05, "all methods but RPBE": {"on_each_member's_sign": {"agree": 6, "disagree": 0}, "on_each_pair's_order": {"agree": 9, "disagree": 0, "too_close_to_tell": 6}}, "all methods": {"on_each_member's_sign": {"agree": 6, "disagree": 0}, "on_each_pair's_order": {"agree": 7, "disagree": 5, "too_close_to_tell": 3}}, "r²SCAN+rVV10 against rev-vdW-DF2": {"on_each_member's_sign": {"agree": 6, "disagree": 0}, "on_each_pair's_order": {"agree": 9, "disagree": 0, "too_close_to_tell": 6}, "mean_difference": -1.36, "mean_absolute_difference_as_percent_of_the_mean_size": 13.0, "mean_absolute_difference_in_changes_between_members_as_percent_of_their_mean_size": 44.8}, "optB88-vdW against rev-vdW-DF2": {"on_each_member's_sign": {"agree": 6, "disagree": 0}, "on_each_pair's_order": {"agree": 11, "disagree": 0, "too_close_to_tell": 4}, "mean_difference": -0.997, "mean_absolute_difference_as_percent_of_the_mean_size": 9.5, "mean_absolute_difference_in_changes_between_members_as_percent_of_their_mean_size": 9.1}, "RPBE against rev-vdW-DF2": {"on_each_member's_sign": {"agree": 6, "disagree": 0}, "on_each_pair's_order": {"agree": 9, "disagree": 2, "too_close_to_tell": 4}, "mean_difference": 4.75, "mean_absolute_difference_as_percent_of_the_mean_size": 45.4, "mean_absolute_difference_in_changes_between_members_as_percent_of_their_mean_size": 68.1}}}]}